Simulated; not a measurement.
{"formula": "Sc6IrZn3", "space_group": "P2_1/m", "property": "magnetic ground state among collinear orders", "method": {"name": "r²SCAN", "program": "dft", "known_error": "On metals with no moment on V to Ni or in an f shell in our tests, it told rightly whether a magnet has a net moment or is an antiferromagnet in 4 of 7, gave moments to 7 of 18 that have no magnetic order, and made weak magnets' moments several times too large. Its competing phases and elements may have used any of our builds. Put on one zero, their energies agreed within 0.13 meV per atom in nine of ten, but about one magnetic run in fifty ended in another state."}, "notes": ["The moments are spins alone, and a site's is that within a sphere whose radius is about 0.4 of its atom's shortest bond.", "A label such as Sc1 counts that element's sites, in the structure's order.", "The values with spin–orbit coupling rest on a further run, with no atom moved and the spins started along c. All the others leave it out.", "The polarisation is averaged over about 0.1 eV."], "caution": "Some of these results are doubtful; see the notes after them.", "structure": {"cell": {"a": 8.257, "b": 4.729, "c": 10.356, "beta": 108.25}, "sites": [["Sc", "2e", 0.0307, 0.25, 0.4103], ["Sc", "2e", 0.2635, 0.25, 0.0012], ["Sc", "2e", 0.3735, 0.25, 0.3392], ["Sc", "2e", 0.3852, 0.25, 0.6335], ["Sc", "2e", 0.6562, 0.25, 0.1777], ["Sc", "2e", 0.8329, 0.25, 0.8333], ["Ir", "2e", 0.5421, 0.25, 0.9016], ["Zn", "2e", 0.0944, 0.25, 0.7178], ["Zn", "2e", 0.7278, 0.25, 0.528], ["Zn", "2e", 0.9829, 0.25, 0.1303]], "relaxed_in": "r²SCAN", "starting_structure": "a calculated one from the Alexandria database"}, "values": {"magnetic_order": "ferromagnetic", "kind_of_order_is_decided_in_this_method": false, "net_moment_μB_per_formula_unit": 0.63, "magnetisation_T": 0.038, "site_moments_μB": {"Sc1": 0.09, "Sc3": 0.16, "Sc4": 0.08}, "spin_polarisation_at_fermi_level_percent": 33, "with_spin_orbit": {"sizes_of_spin_moments_μB": {"Sc": {"from": 0.01, "to": 0.16}}, "net_spin_moment_μB_per_formula_unit": 0.64}, "without_it_on_the_same_k_points": {"sizes_of_spin_moments_μB": {"Sc": {"from": 0.01, "to": 0.16}}, "net_spin_moment_μB_per_formula_unit": 0.64}, "list_of_orders": [{"order": "parallel spins", "energy_meV_per_magnetic_atom": 0}, {"order": "no moments", "energy_meV_per_magnetic_atom": 4.0}]}, "ground_state": {"method": "r²SCAN", "program": "dft", "energy_above_hull_meV_per_atom": 56}, "notes_on_the_results": {"notes": ["By their coarse meshes of k-points, the list's energies can be several meV off.", "The magnetic order is undecided, since the lowest states are too close to rank with confidence. One of them has no moments, and the values are for another. DFT often gives a metal weak moments that the real one lacks, so this one's may not be real.", "No state is clearly lower than this one, of those found from ten collinear starts. The list's distances and energies, per magnetic atom, are from rougher runs with fewer k-points, on the structure relaxed from parallel spins. With the two compared states relaxed and with the full k-points, the best other state lies 3.3 meV per magnetic atom higher. One rougher run, whose opposed spins are slight within the atomic spheres, ended level with parallel spins, and isn't counted among the other states. The atoms that count as magnetic here are half of the Sc."]}}